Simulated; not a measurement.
{"what": "Modifying a surface, as before an etch: added O, on bare Ru(0001)", "coverage": "1 O atom in the cell, which is 1.3 per nm², or 1/12 for each (1×1) cell of the unreconstructed face", "series": "The coverage changes, through 1, 3, 4, 6, 9, 12 and 18 in the cell.", "method": "Plane-wave PAW DFT in our DFT code, with a smooth cutoff centred on 570 eV, a shifted 4×4 mesh, a dipole correction, and Gaussian smearing of 0.2 eV, extrapolated to zero. Slabs and gases were relaxed in r²SCAN+rVV10. RPBE and rev-vdW-DF2 are single points on the r²SCAN+rVV10 structures and lattice, and of those only rev-vdW-DF2 has dispersion. The cell keeps the untreated lattice, so a modified layer can be strained. Energies have no zero-point, thermal or spin–orbit terms, and none is a barrier. Each slab's energy had a search for lower electronic states, spin-polarised ones included. Each gas is the lowest of a few shapes, in each functional's own lowest spin, which needn't be the measured ground state.", "starting_surface": "Ru₆₀, over 75.6 Å². The slab was cut from the bulk crystal, with 5 atomic layers. The lowest 2 are held at the bulk's places.", "search": "Basin hopping with short anneals, on the learned potentials PET-MAD-XS and PET-MAD-S (1.6), which have no spin, tried 7,012 structures, with the added atoms on the surface, in its bonds and beneath it. The lowest structures with other added elements were also tried here, first on a learned potential. The surface's own atoms could move, but none was added or lost. A structure didn't count if a molecule had come off, if two like added atoms had bonded, if one lay among the held atoms, or if it stood over 6 Å above the starting top. DFT calculated 3 of them and relaxed 1, with PET-MAD-S choosing the optimiser's steps. DFT ranked them without spin, apart from the few that had a search for lower states. The lowest in this cell needn't be the real surface's form, nor one that it can reach.", "known_errors": "This kind's check against measurements passed for structures, and missed for energies and levels. In r²SCAN+rVV10, 25 bond lengths of adatoms on metals, Si and Ge were off by a mean 1.3% (0.03 Å), and the commonest site was right in all 30 layers, though for I on Ni(100) the lowest structure was a rebuilt one, and not the measured overlayer. It overbound H, O, Cl and I on metals by a mean 12% of the bond to the free atom (0.41 eV in 14 cases, against a mark of 8%), and by 28% in the four with a halogen. On those 14, rev-vdW-DF2 erred by 12% and RPBE by 5%. They take the lowest calculated coverage, which can be below the measured one. In r²SCAN+rVV10, eight changes of a work function, ionisation energy or electron affinity were off by a mean 38% (0.51 eV, against a mark of 25%), and 11 of 12 measured signs were right. The largest error was 87% (2.6 eV), for O on diamond, where the search found a rebuilt layer that the real surface needn't have. Against nine measured enthalpies of reactions among main-group gases, the bare electronic energies were off by a mean 2% (0.16 eV) in r²SCAN+rVV10, 8% in RPBE, 5% in rev-vdW-DF2 and 2% in HSE06. Against four of tungsten's fluorides, which also lack spin–orbit coupling, r²SCAN+rVV10 overbound by a mean 7% (0.9 eV). Removal energies haven't been checked against measurements, and aren't etch rates. They can jump by several eV between coverages, with how well the hole heals. Of about 1,600 whose remaining atoms another calculation also reached, a fifth were over 10% lower with the rest in its lowest known form. RPBE's removal energies can be far below the others'. In one test each on Si, TiN and HfO₂, relaxing the slabs in RPBE at its own volume raised them by 1, 5 and 19% (up to 0.65 eV), which closed under a fifth of that difference. A second search, twice as hard and from another seed, ended over 0.05 eV a cell above or below the first in 3 of 78 plain overlayers, and in 33 of 76 rebuilt layers. Those 33 differed by a median 3% of the mean reaction energy (0.04 eV), and four by over 10%. On the same structures and one k-point, VASP differed from our DFT code by a mean 0.7% in both 173 reaction energies (0.01 eV) and 100 removal energies (0.03 eV). We relaxed two coverages of N on this face again in r²SCAN+rVV10, on a slab with two more free layers. That raised their mean energies from N₂ by 7 and 18% (0.10 and 0.03 eV), and moved their changes of the work function by under 10%.", "lowest_structure_in_r²SCAN+rVV10": "The added atoms lie on the surface, and break none of its back bonds.", "reaction_energies_eV (negative is downhill)": [{"reaction": "1/2 O₂(g) → O(surface)", "mean_from_the_starting_surface": {"r²SCAN+rVV10": -3.27, "RPBE": -2.59, "rev-vdW-DF2": -3.12}, "methods_on_its_sign": "they agree"}, {"reaction": "O(g) → O(surface)", "mean_from_the_starting_surface": {"r²SCAN+rVV10": -6.1, "RPBE": -5.49, "rev-vdW-DF2": -6.2}, "methods_on_its_sign": "they agree"}, {"reaction": "H₂O(g) → O(surface) + H₂(g)", "mean_from_the_starting_surface": {"r²SCAN+rVV10": -0.79, "RPBE": -0.23, "rev-vdW-DF2": -0.69}, "methods_on_its_sign": "they agree"}], "taking_off_an_atom": {"about": "The energy to take one atom of the surface into the gas, alone or with ligands from within 5 Å. PET-MAD-S ranked up to 12 unlike atoms that have enough within that reach, mostly with only their own and the nearest others, and DFT relaxed what the easiest of those left behind. That had no further search, so each value is an upper bound on its reaction's energy in this cell. A lone atom was taken from a modified site. Bonds and moves are net changes, since a like atom can drop into the hole. Only these products were tried.", "from_this_surface": [{"leaves_as": "Ru(g)", "its_unpaired_electrons_in_r²SCAN+rVV10": 4, "energy_eV": {"r²SCAN+rVV10": 8.47, "RPBE": 7.4, "rev-vdW-DF2": 8.81}, "methods_on_the_sign": "they agree", "bonds_cut": {"Ru–Ru": 9, "Ru–O": 1}, "atoms_tried": 1, "largest_move_of_the_rest_Å": 0.25, "with_the_rest_in_its_lowest_known_form": {"about": "Another calculation reached a lower structure of the remaining atoms, by taking RuO₃ off the surface with added O (4 in the cell). Getting there from this one may take several hops, which weren't calculated.", "energy_eV": {"r²SCAN+rVV10": 8.13, "RPBE": 7.19, "rev-vdW-DF2": 8.53}}}], "from_the_starting_surface": [{"leaves_as": "Ru(g)", "its_unpaired_electrons_in_r²SCAN+rVV10": 4, "energy_eV": {"r²SCAN+rVV10": 8.33, "RPBE": 7.4, "rev-vdW-DF2": 8.71}, "methods_on_the_sign": "they agree", "bonds_cut": {"Ru–Ru": 9}, "atoms_tried": 1, "largest_move_of_the_rest_Å": 0.05}]}, "the_modified_layer": {"about": "All in r²SCAN+rVV10, as means over each group. For the surface's own atoms, two numbers are the values before and after the modification. Bonds are judged by distance. A back bond joins two of the starting surface's atoms, other than H and terminal groups, and counts as broken once it's 25% longer or another atom has gone into it. ICOHP (more negative for a stronger covalent bond, and not a bond energy) and the bond order ICOBI come from our DFT code's own, still provisional projection, and compare only between bonds of the same elements. Bader's charges are left out where their basins are in doubt. Löwdin's depend on the projection, and show only trends.", "added_atoms": [{"atoms": "1 O, bonded to 3 Ru, in an hcp hollow", "height_over_those_Å": 1.1, "Bader_charge_e": -0.92, "Löwdin_charge_e": -0.63, "O–Ru": {"length_Å": 1.984, "ICOHP_eV": -3.66, "ICOBI": 0.49}}], "lowest_and_highest_added_atom_over_the_starting_top_Å": [1.16, 1.16], "mean_distance_to_the_nearest_like_added_atom_Å": {"O": 9.34}, "the_surface's_atoms": [{"atoms": "3 Ru, bonded to 1 O of the added atoms", "rise_Å": 0.07, "Bader_charge_e": [-0.06, 0.23], "change_of_Löwdin_charge_e": 0.2, "back_bonds_an_atom": {"before": 9.0, "kept": 9.0}, "kept_back_bonds": {"to": "Ru", "length_Å": [2.656, 2.7], "ICOHP_eV": [-1.57, -1.38], "ICOBI": [0.358, 0.316]}}], "broken_back_bonds_in_the_cell": 0}, "levels_eV": {"work_function_before_and_after": {"r²SCAN+rVV10": [5.08, 5.16], "RPBE": [4.8, 4.87], "rev-vdW-DF2": [5.23, 5.3]}, "its_change": {"r²SCAN+rVV10": 0.08, "RPBE": 0.07, "rev-vdW-DF2": 0.07}}, "other_structures": {"others_that_r²SCAN+rVV10_relaxed_to_within_0.01_to_0.2_eV_a_cell": 0}, "structure": {"about": "Relaxed in r²SCAN+rVV10, in Cartesian Å, and without its 36 deepest atoms.", "cell": [[9.343, 0.0, 0.0], [-4.671, 8.091, 0.0], [0.0, 0.0, 28.0]], "added": ["O 3.89 1.35 11.61"], "others": ["Ru -1.60 8.01 10.51", "Ru 3.07 2.78 10.51", "Ru 5.55 1.35 10.51", "Ru -1.57 5.42 10.45", "Ru -3.86 6.74 10.45", "Ru 0.81 4.04 10.45", "Ru 3.10 5.37 10.45", "Ru 7.77 2.67 10.45", "Ru 7.77 0.03 10.45", "Ru 0.71 1.35 10.43", "Ru 0.81 6.69 10.43", "Ru 5.48 4.10 10.43", "Ru -3.10 8.09 8.41", "Ru -0.79 6.75 8.41", "Ru 6.22 2.68 8.41", "Ru 3.88 4.04 8.41", "Ru 1.57 2.70 8.41", "Ru 6.22 0.01 8.41", "Ru -0.78 4.05 8.40", "Ru 3.89 6.74 8.40", "Ru -3.11 5.40 8.39", "Ru 1.56 5.39 8.39", "Ru 8.56 1.35 8.39", "Ru 3.89 1.35 8.35"]}, "run_times": ["r²SCAN+rVV10 relaxation of the starting surface in our DFT code, with other functionals' single points (60 atoms): 1,466 s on 16 vCPUs (AMD EPYC).", "r²SCAN+rVV10 relaxations of a gas in our DFT code, with other functionals' single points, 5 runs (1 to 3 atoms): 29 to 800 s each on 8 vCPUs (AMD EPYC).", "relaxations with the treatment undone, on the learned potential PET-MAD-S (1.6): 29 s on 32 vCPUs (AMD EPYC).", "r²SCAN+rVV10 relaxations of the surfaces that products leave behind, in our DFT code, with other functionals' single points, 2 runs (59 to 60 atoms): 719 to 1,035 s each on 32 vCPUs (AMD EPYC).", "basin hopping on the learned potentials PET-MAD-XS and PET-MAD-S (1.6), 2 runs (61 atoms): 473 to 832 s each on 16 vCPUs (AMD EPYC, Intel Xeon).", "r²SCAN+rVV10 relaxations of a coverage's candidates in our DFT code, with other functionals' single points (61 atoms): 1,352 s on 32 vCPUs (AMD EPYC).", "relaxations with a learned potential, and not DFT (61 atoms): 1 s on one shared H100."]}